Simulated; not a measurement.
{"formula": "BiOBr", "space_group": "P4/nmm", "property": "the optical frequencies, with the atoms that move in each", "method": {"name": "lattice dynamics at Γ, starting from the crystal as relaxed in revPBE+D3", "program": "our DFT code", "run_in": "revPBE+D3", "as_run": ["Our DFT code calculated the vibrations at Γ by perturbation theory in revPBE+D3, for the relaxed crystal."], "in_general": "The harmonic frequencies at the zone centre of the primitive cell are calculated in the ground state's own method and magnetic order, for a metal or an insulator. They leave out the longitudinal shift, anharmonicity and the rest of the zone, so they can't show that a crystal is stable. Against 15 or more crystals' measurements, r²SCAN's and HSE06's highest frequency was typically 2 or 3% off, more if soft. Our DFT code gives the force constants, or VASP the forces on displaced atoms, from which our own scripts take them. The scripts impose the crystal's symmetry and the acoustic sum rule, and find the modes."}, "notes": ["Our DFT code calculated the vibrations at Γ by perturbation theory in revPBE+D3, for the relaxed crystal."], "values": {"lowest_optical_vibration_at_Γ_in_cm⁻¹": 66, "highest_vibration_at_Γ_without_the_longitudinal_shift_in_cm⁻¹": 450}, "structure": {"origin_choice": 2, "cell": {"a": 3.939, "c": 7.952}, "sites": [["Bi", "2c", 0.25, 0.25, 0.1589], ["O", "2a", 0.75, 0.25, 0], ["Br", "2c", 0.25, 0.25, 0.6495]], "relaxed_in": "revPBE+D3", "starting_structure": "a measured one from the Crystallography Open Database"}, "notes_on_the_results": {"notes": ["Optical vibrations at Γ in cm⁻¹, each with the element that has the largest share of its kinetic energy: 66 (×2, 99% Bi), 66 (×2, 71% Br), 99 (×2, 99% Br), 101 (73% Br), 118 (77% Br), 162 (77% Bi), 267 (×2, 94% O), 373 (100% O), 426 (×2, 100% O), 450 (95% O). In a polar crystal these are the transverse frequencies.", "Each element's frequency in cm⁻¹, if one of its atoms moved in every primitive cell, all in step, with the other atoms held, as a root mean square over sites and directions: Bi 91, O 371 and Br 97. That leaves out the forces between an atom and its own copies, the nearest 3.9 Å away, so an atom that moved alone could be far faster. The root mean square of all the frequencies at Γ, with the three acoustic ones as zero, is 228 cm⁻¹."]}, "run_times": {"this_calculation": ["Our DFT code, revPBE+D3 DFPT Γ-point phonons with their ground state (6 atoms, 128 k-points): 26 s on 4 vCPUs (AMD EPYC)."]}}